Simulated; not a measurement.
{"formula": "YNiAl2", "space_group": "Cmcm", "property": "an error bar on a formation energy", "method": {"name": "BEEF-vdW's ensemble, starting from the crystal as relaxed in r²SCAN", "program": "VASP 6.6.1", "settings": {"compare": "elements"}, "run_in": "BEEF-vdW", "as_run": ["Energies in BEEF-vdW, by VASP. Each spread is one standard deviation over its ensemble of functionals, with the structures and densities held.", "The crystal was relaxed again in BEEF-vdW, without spin, as its ground state had no moments, and its volume grew by 1.3%."], "by_quantity": ["formation energy: BEEF-vdW, with its ensemble's spread"], "in_general": "The crystal, its elements and competing phases are relaxed in BEEF-vdW, which has an ensemble of variants (Wellendorff et al., 2012). All variants are GGAs with the same dispersion, so their spread misses shared errors. Of our 124 nonmagnetic compounds, 65% had a measured enthalpy within one spread. BEEF-vdW's formation enthalpies averaged 0.18 eV per atom too shallow for insulators, 0.12 for carbides, nitrides and borides, and about right for intermetallics. VASP gives the energies, their parts, forces and stresses, and ASE makes the ensemble's members from the parts. Our own scripts step the structures to their minima, take differences between phases, and work out the members' spread and shares."}, "notes": ["Energies in BEEF-vdW, by VASP. Each spread is one standard deviation over its ensemble of functionals, with the structures and densities held.", "It wasn't set against any competing phase."], "values": {"formation_energy_in_BEEF-vdW_in_eV_per_atom": -0.648, "spread_of_the_formation_energy_over_BEEF-vdW's_ensemble_in_eV_per_atom": 0.072}, "structure": {"cell": {"a": 4.031, "b": 10.296, "c": 6.835}, "sites": [["Y", "4c", 0, 0.0594, 0.25], ["Ni", "4c", 0, 0.7842, 0.25], ["Al", "8f", 0, 0.3383, 0.0555]], "relaxed_in": "r²SCAN", "starting_structure": "a calculated one from the Materials Project"}, "notes_on_the_results": {"notes": ["The crystal was relaxed again in BEEF-vdW, without spin, as its ground state had no moments, and its volume grew by 1.3%.", "Formation energy: −0.648 eV per atom, with a spread of 0.072, from hcp Y (space group P6_3/mmc), ferromagnetic fcc Ni (space group Fm-3m) and fcc Al (space group Fm-3m)."], "on_the_method": {"uncertainty_of_the_calculation": {"formation energy": "0.07 eV per atom"}}}, "run_times": {"this_calculation": ["VASP, BEEF-vdW single point, 2 runs (8 atoms): 31 s (45 k-points, light settings) and 3.0 min (320 k-points) on 16 vCPUs.", "The learned potential PET-OMat, finite-difference Hessian to precondition DFT's relaxation, 2 runs (8 atoms): 9 to 10 s each on 4 vCPUs (AMD EPYC).", "VASP, BEEF-vdW relaxation, 2 runs (8 atoms): 5.9 min (144 k-points, 5 steps) and 20 min (320 k-points, 7 steps) on 16 vCPUs (AMD EPYC).", "VASP, BEEF-vdW single point with its error ensemble, 4 runs: from 16 s (1 atom, 19×19×19 k-mesh) to 2.3 min (8 atoms, 320 k-points) on 16 vCPUs, summing to 3.9 min.", "Together these used 8.8 vCPU-hours."]}}